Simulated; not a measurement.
{"formula": "C16H9NO2S", "space_group": "P-1", "property": "refractive index and optical absorption", "method": {"name": "r²SCAN+rVV10 by independent particles, moved to HSE06's gap, without excitons, local fields, phonons or spin–orbit coupling", "program": "dft", "known_error": "In our tests on three crystals of molecules or rare-gas atoms the refractive index was 6 to 9% too high, partly because their relaxed cells are denser than the measured ones."}, "notes": ["Local fields, which are strong in a molecule or a molecular ion, would lower the index most along its bonds, and can halve the birefringence, though they hardly changed a carbonate's.", "The onsets rest on HSE06's gap, which is too narrow in such crystals, and leave out excitons, which lower a real edge and so take back much of that error, or reverse it. In our two tests, that gap lay 0.3 and 0.4 eV above the measured edge of absorption.", "Coordinates of k are in the reciprocal axes of the conventional cell.", "The remaining notes are on the crystal's structure and ground state.", "In a crystal of molecules, the gap in r²SCAN+rVV10 was typically 35 to 45% narrower than by G₀W₀ in our tests."], "values": {"refractive_index_at_long_wavelengths": 1.94, "electronic_permittivity": 3.84, "refractive_index_at_589_nm": 2.06, "refractive_index_at_589_nm_by_polarisation": {"at 40° from a": 1.54, "at 54° from c": 2.15, "at 37° from c": 2.49}, "birefringence_at_long_wavelengths": 0.725, "birefringence_at_589_nm": 0.954, "abbe_number": 7.9, "onset_of_direct_absorption_at_1_per_μm_eV": 3.06, "onset_above_band_gap_eV": 0.1, "onset_of_direct_absorption_at_10_per_μm_eV": 3.11, "direct_absorption_at_589_nm_per_μm": 0, "efficiency_of_an_ideal_solar_cell_0.5_μm_thick_by_direct_absorption_percent": 3.7}, "structure": {"cell": {"a": 8.013, "b": 8.649, "c": 9.007, "alpha": 92.31, "beta": 82.42, "gamma": 82.64}, "sites": [["C", "2i", 0.009, 0.1546, 0.2815], ["C", "2i", 0.0371, 0.7362, 0.9549], ["C", "2i", 0.0846, 0.7426, 0.8001], ["C", "2i", 0.105, 0.1648, 0.974], ["C", "2i", 0.1368, 0.6255, 0.0364], ["C", "2i", 0.1506, 0.0567, 0.2097], ["C", "2i", 0.1979, 0.0617, 0.0559], ["C", "2i", 0.2658, 0.4759, 0.2261], ["C", "2i", 0.2804, 0.4373, 0.4993], ["C", "2i", 0.3247, 0.4297, 0.0778], ["C", "2i", 0.3316, 0.3976, 0.3463], ["C", "2i", 0.3557, 0.3545, 0.6065], ["C", "2i", 0.4546, 0.2969, 0.0377], ["C", "2i", 0.4592, 0.2707, 0.3042], ["C", "2i", 0.4658, 0.8144, 0.5886], ["C", "2i", 0.4827, 0.2286, 0.562], ["H", "2i", 0.0284, 0.8489, 0.5984], ["H", "2i", 0.1454, 0.1701, 0.8546], ["H", "2i", 0.1962, 0.6669, 0.7467], ["H", "2i", 0.1809, 0.5347, 0.5318], ["H", "2i", 0.2249, 0.9759, 0.2724], ["H", "2i", 0.3082, 0.9855, 0.0009], ["H", "2i", 0.3192, 0.3875, 0.7249], ["H", "2i", 0.3685, 0.9122, 0.6254], ["H", "2i", 0.4596, 0.835, 0.3525], ["O", "2i", 0.4845, 0.7755, 0.8426], ["O", "2i", 0.4869, 0.7561, 0.0872], ["N", "2i", 0.2522, 0.5137, 0.9731], ["S", "2i", 0.1108, 0.6332, 0.234]], "relaxed_in": "r²SCAN+rVV10", "starting_structure": "a measured one from the Crystallography Open Database"}, "ground_state": {"method": "r²SCAN+rVV10", "program": "dft", "energy_above_hull_meV_per_atom": 226, "magnetic_order": "none"}, "notes_on_the_results": {"notes": ["Every transition is moved up by 0.58 eV, which makes the least direct gap 3.06 eV, as in HSE06. The band gap in HSE06 is 2.96 eV, and without phonons nothing is absorbed between the two.", "The transition across r²SCAN+rVV10's least direct gap, at a point near k = (0.22, −0.37, 0.14), is allowed: its Kane energy 2|p|²/m is 1.12 eV, as a mean over polarisations.", "Some polarisation reaches 1 per μm at 3.06 eV, and at 3.50 eV all of them do, a spread of 0.43 eV. The first polarisation lies at 32° from c and the last at 30° from b, 86° apart.", "Up to 10 eV, the mean ε₂, smoothed by 0.1 eV, has 6 peaks, of which the lowest in energy and the most prominent are 3.9 at 3.3 eV, 3.1 at 5.0 eV, 4.3 at 5.9 eV and 2.3 at 7.2 eV.", "The mean indices, the absorption, its onsets and the efficiency are from n and k averaged over the three principal polarisations, whose permittivities are the eigenvalues of the complex tensor. The electronic permittivity is the mean of those eigenvalues in the static limit, and so needn't be the mean index squared.", "Sunlight (AM1.5G) offers 2.1 mA/cm² above the band gap of 2.96 eV, of which a film 500 nm thick on a mirror, with no reflection at its front, absorbs 1.5 by direct transitions. With only the radiative loss of a perfect absorber with that gap, a film's efficiency would be 3.7%.", "The remaining notes are on the crystal's structure and ground state.", "Its volume ends 6% smaller than in the measured structure from which it began. The calculation leaves out thermal and zero-point expansion."]}, "run_times": {"this_property": ["HSE06 single point with band energies (58 atoms, 16 k-points, bands at 1 k-point): 59 s on 32 vCPUs (Intel Xeon).", "r²SCAN+rVV10 single point with independent-particle optics (58 atoms, 36 k-points, 241 bands, k·p interpolation between the k-points): 72 s on 16 vCPUs (Intel Xeon).", "r²SCAN+rVV10 single point with independent-particle optics (58 atoms, 36 k-points, 1 k-point for the optics, 76 empty bands): 52 s on 16 vCPUs (Intel Xeon).", "Together these used 65 vCPU-minutes."]}}